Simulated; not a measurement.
{"formula": "Y2PtGa", "space_group": "P2_1/m", "property": "electric field gradients and quadrupole couplings", "method": {"name": "r²SCAN", "program": "dft", "known_error": "These runs use's own PAW data, which differ from the ground state's."}, "notes": ["The gradients are for atoms at rest. Vzz is the tensor's principal value of largest size. A coupling is the size of eQVzz/h, for the isotope's tabulated quadrupole moment Q (Stone, IAEA, INDC(NDS)-0833, 2021). A site's number counts its element's sites in the structure's order.", "Spin–orbit coupling is left out, which can move the gradients at and beside Pt. In our tests it moved some heavy elements' by next to nothing, and Bi's in Bi₂Se₃ by over half.", "We haven't compared a gradient at Pt with measurement, so the known error doesn't cover it."], "caution": "Some of these results are doubtful; see the notes after them.", "values": {"sites": {"Y1": {"Vzz_1e21_V_per_m2": -2.15, "asymmetry": 0.73}, "Y2": {"Vzz_1e21_V_per_m2": 2.67, "asymmetry": 0.52}, "Pt": {"Vzz_1e21_V_per_m2": 30.4, "asymmetry": 0.11, "Vzz_axis": "at 83° to its shortest bond (to Ga)"}, "Ga": {"Vzz_1e21_V_per_m2": 6.05, "asymmetry": 0.58, "isotope": "69Ga", "quadrupole_coupling_size_MHz": 25.0, "highest_NQR_line_MHz": 13.2}}}, "structure": {"cell": {"a": 5.883, "b": 4.401, "c": 7.64, "beta": 111.98}, "sites": [["Y", "2e", 0.1793, 0.25, 0.4132], ["Y", "2e", 0.7273, 0.25, 0.9339], ["Pt", "2e", 0.1522, 0.25, 0.7904], ["Ga", "2e", 0.6172, 0.25, 0.2927]], "relaxed_in": "r²SCAN", "starting_structure": "a calculated one from the Alexandria database"}, "ground_state": {"method": "r²SCAN", "program": "dft", "energy_above_hull_meV_per_atom": 28, "magnetic_order": "none"}, "notes_on_the_results": {"notes": ["By Löwdin's projections in the DFT code, Pt's d orbitals hold 8.97 electrons, and dxy + dx²−y² − (dxz + dyz)/2 − dz² is −0.05, with z along the axis of Vzz. These counts move charge from anions to cations, so they compare only between sites with like neighbours, and to about 0.03 electron. A positive imbalance makes Vzz more positive, but uneven p orbitals, which aren't counted, often outweigh it.", "The gradient at Pt is what is left of large parts that cancel.", "At Y1, Y2 and Ga, a coarser mesh of k-points may change the gradient by up to a quarter, or by 0.04 × 10²¹ V/m² where it is small."]}, "run_times": {"this_property": ["r²SCAN single point with electric field gradients (8 atoms, 2,178 k-points): 2.0 min on 16 vCPUs (Intel Xeon).", "r²SCAN single point with electric field gradients on a coarser k-mesh as a check (8 atoms, 1,080 k-points): 48 s on 4 vCPUs (Intel Xeon).", "r²SCAN single point (8 atoms, 490 k-points): 16 s on 16 vCPUs (AMD EPYC).", "Together these used 39 vCPU-minutes."]}}